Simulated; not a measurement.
{"formula": "CaSc2Zn3", "space_group": "P4/mmm", "property": "orbital make-up of the electronic states", "method": {"name": "r²SCAN, with Löwdin's projections of the states", "program": "our DFT code", "known_error": "In our tests on 61 crystals, our DFT code and VASP agreed within 0.05 eV on a centre and 1 point on a share nine times in ten, but another choice of orbitals often changes a share by 10 to 60% of itself, and typically moves a centre by 0.1 eV, or by 0.3 for an early metal's d and 0.7 for a metal's p."}, "notes": ["Our DFT code projects the states on free atoms' orbitals, made orthogonal by Löwdin's method, and our own script averages over energy, so counts and shares are approximate.", "A shell's centre is the mean energy of the middle 80% of its filled states, over all its element's atoms, and its marks are the means around their 10% and 90% points. Its count includes its share of the bonds, so a formally empty shell has one too.", "In our tests against measurement (in arXiv:1505.05245 and arXiv:2007.11150), r²SCAN put the d states of Zn and Cd 1.6 to 3.2 eV too high.", "Energies are from the Fermi level, and states are counted down to −17 eV. A shell may have gaps between its marks, so its centre is a mean and needn't be a level. Weight in a distant band can pull a mark far out, and the centre too.", "Densities of states are of both spins, and are converged to about 5%, except beside narrow peaks and in dips. Those at the Fermi level are averaged over about 0.1 eV, so beside a steep edge they take in its tail.", "The rest of the states lies in shells that aren't named, such as most elements' outer s, or in no orbital, as between the atoms. Most metals' empty p shells aren't projected on, so their neighbours' counts and shares take in part of that weight.", "The empty d shell of Ca is projected on for the shares, and not for the counts.", "The d shells of Ca and Sc are wide enough to take in part of the neighbours' states, so their weight in the filled states and at the Fermi level can be too high."], "values": {"filled_shells": {"Sc 3d": {"electrons_per_atom": 2.2, "centre_eV": -1.5, "lower_mark_eV": -4.5, "upper_mark_eV": -0.2}, "Zn 3d": {"electrons_per_atom": 10.0, "centre_eV": -7.22, "lower_mark_eV": -7.4, "upper_mark_eV": -7.0}}, "states_at_the_fermi_level_per_eV_per_atom": 0.64, "mean_states_per_eV_per_atom_in_ranges_from_the_fermi_level": {"−1.5 to 0 eV": 0.66, "−0.3 to 0 eV": 0.6, "0 to 0.3 eV": 0.66, "0 to 1.5 eV": 0.68}, "shares_at_the_fermi_level_percent": {"Sc 3d": 57, "Ca 3d": 14, "Zn 3d": 1, "the rest": 28}, "states_at_the_fermi_level_per_eV_per_atom_of_its_element": {"Ca 3d": 0.54, "Sc 3d": 1.09, "Zn 3d": 0.013}}, "structure": {"cell": {"a": 3.423, "c": 10.317}, "sites": [["Ca", "1a", 0, 0, 0], ["Sc", "2g", 0, 0, 0.3422], ["Zn", "1d", 0.5, 0.5, 0.5], ["Zn", "2h", 0.5, 0.5, 0.1974]], "relaxed_in": "r²SCAN", "starting_structure": "a calculated one from the Alexandria database"}, "ground_state": {"method": "r²SCAN", "program": "our DFT code", "energy_above_hull_meV_per_atom": 14, "magnetic_order": "none"}, "notes_on_the_results": {"notes": ["Within 1.5 eV of the Fermi level the density of states, per eV and atom and averaged over about 0.1 eV, is highest (0.91) at +1.30 eV. Within 1.5 eV of the Fermi level it is lowest (0.45) at the lower end of that range."]}, "run_times": {"this_property": ["Our DFT code, r²SCAN single point with density of states, 2 runs (6 atoms, 400 k-points, 2,527-point k-mesh for the density of states): 28 s each on 4 vCPUs (AMD EPYC).", "Of these, the runs added for the analysis of the shells (methods run: r²SCAN) used 1.9 vCPU-minutes.", "Of these, the runs added for the analysis of the Fermi level (methods run: r²SCAN) used 1.9 vCPU-minutes.", "A calculation may also rest on runs that weren't added for it."]}}